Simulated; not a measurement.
{"reaction": "[Fe(H₂O)₆]³⁺ + NO₃⁻ ⇌ [Fe(NO₃)(H₂O)₅]²⁺ + H₂O", "what": "Binding of NO₃⁻, to give Fe(III) with 1 × nitrate, at a net charge of +2", "ligand": {"name": "nitrate", "as_a_neutral_molecule": "HNO₃", "SMILES_without_its_movable_protons,_and_with_its_donors_numbered": "[O-:1][N+]([O-:2])=[O:3]"}, "about": "An equilibrium in water at 25 °C and infinite dilution, of the sort that decides what wet etches, cleans and polishes dissolve and keep in solution. A complex here has one central atom, and is given in its lowest form found, with whatever number of bound waters that has. Ions and ligands are crossed to fill series, so many of these species would really precipitate, polymerise or react further, or form too slowly to be seen, and none of that is considered.", "series": ["Binding of NO₃⁻, to give M(III) with 1 × nitrate, at a net charge of +2", "Binding of L, with a charge of −1, to give Fe(III) with 1 × L, at a net charge of +2", "Binding of NO₃⁻, to give Fe(III) with n × nitrate, at a net charge of +3 − n"], "method": {"solvent": "There are two models of the water, both inside a continuum. The fuller one gives each solute 12 explicit outer waters, beyond any that are bound to its centre. The other has no outer waters. The continuum has no hydrogen bonds, and hydrates small or highly charged ions too weakly, so without outer waters a reaction that neutralises charge is often too favourable by many powers of ten.", "structures": "The learned potential OrbMol-v2, with a cheap continuum and corrections from DFT, searched the number of bound waters, the donors, the protons' places, the shape and the conformation. The lowest forms were then relaxed in B3LYP-D4 by PySCF, in C-PCM water with SMD's radii, with def2-SVP on H to F, def2-TZVP on heavier atoms (less the main groups' f functions), and diffuse functions on N, chalcogens and halogens. They were ranked by their free energy in ωB97M-V, the main method, less 8 kJ/mol for each bound water, which is our estimate of its gain from outer waters. The lowest was given outer waters, as were any close second and any likely form with one or two more bound waters, which may last only among outer ones. The lowest of those was then taken, by that method and the potential's vibrations, or by DFT's own where those were in doubt. It's used in every method. The model with no outer waters uses the form from which that cluster was begun, which needn't be its own lowest. Except under its clusters, a species is described below as it is with no outer waters.", "outer_waters": "The learned potential searched about 250 arrangements of the outer waters on that form, and B3LYP-D4 relaxed the whole of the likeliest cluster in which the solute keeps its protons and ligands. Its vibrations are from one-sided differences of DFT's forces, less the potential's estimate of their anharmonic error. A solute X has the chemical potential of X(H₂O)₁₂, less that of (H₂O)₁₂ at a twelfth of the liquid's concentration. One minimum so stands for the liquid's many arrangements. Bound waters may come off as it relaxes, which leaves more than 12 outer ones, and those further ones are subtracted at water's own chemical potential. The solute's conformation isn't searched again among the waters, so it may keep an inner hydrogen bond that they would really open. A free ligand, or an ion with only water's ligands, usually has the mean of two or three independent searches. Any CCSD(T) value with outer waters is ωB97M-V's, plus what CCSD(T) changes in the reaction without them, in which each proton is for this counted as H₃O⁺ less H₂O. There is none if a species has another form among the waters.", "free_energies": "All methods share the terms for nuclear motion: a rigid rotor with B3LYP-D4's unscaled harmonic vibrations, from differences of its forces, with Grimme's free-rotor entropy for modes under about 100 cm⁻¹. Small imaginary wavenumbers, which waters' nearly free turns often give, count as real. The terms include the spin's multiplicity and the symmetry number, which for a complex and its clusters is that of its donors on the nearest ideal polyhedron, halved if it's chiral and its ligand isn't. A linear complex has the whole molecule's, if that is larger. Other forms, conformers and orbital degeneracy aren't counted. Solutes are at 1 mol/L, and water is the pure liquid.", "stand_ins": "So it searched again, with a closed-shell element standing in for the centre, for the forms of [Fe(NO₃)(H₂O)₅]²⁺. DFT relaxed both results with the real element, and the second was taken if it was clearly lower or a new form.", "energies": "Final energies are single points by PySCF, in the def2-TZVPD basis with density fitting, in SMD's continuum of water at 25 °C, with SMD18's radii for Br and I and at least 2 Å for each metal. Elements past Kr have def2's scalar-relativistic core potentials, and there is no other relativity, no spin–orbit coupling and no counterpoise correction. The second continuum is C-PCM, with 1.2 times the van der Waals radii (1.32 Å for H, and at least 2.4 Å for metals) and no surface tensions. The values in a vacuum are on the same structures. There most ions with two or more negative charges don't bind their last electrons, which only the basis holds in. Open shells are unrestricted. Several fillings of the centre's open shell were tried where its levels lie close.", "water": "With outer waters, a water molecule's chemical potential is the step from (H₂O)₁₂ to (H₂O)₁₃, by the means of about 16 searches of each. Without them, it's that of one molecule in the continuum, at 55.34 mol/L.", "properties": "Charges, spins and Wiberg's bond orders are of ωB97M-V's orbitals in SMD, in intrinsic atomic orbitals that are built on the free atoms' Hartree–Fock orbitals. The frontier levels are that calculation's too, where the lowest empty one is often a diffuse state, and the dipole is about the centre of mass.", "tests": "Of 464 species that were searched again with twice the starts, 13 came out over 14 kJ/mol lower with outer waters, which is 2.5 powers of ten in a constant, and 13 as much higher. The largest fall was 25 kJ/mol. Of 925 searches of outer waters on ions that had several, 1 ended over 25 kJ/mol above their middle one, or the lower of two. Such a stray is left out, but wouldn't be noticed in a complex with a ligand, which nearly always has only one. In 189 reactions with no outer waters, ωB97M-V/def2-QZVPPD was 2.9 kJ/mol from the main method on average (4.2% of their free energies' mean size). In 189 reactions with no outer waters, ωB97M-V by Psi4 was 0.9 kJ/mol from the main method on average (1.3% of their free energies' mean size).", "runs": "The runs below include those on rival forms, whose warnings needn't apply to the forms that are used."}, "results": [{"model": "with 12 outer waters", "equation": "[Fe(H₂O)₆]³⁺ + NO₃⁻ ⇌ [Fe(NO₃)(H₂O)₅]²⁺ + H₂O", "known_error": "Against 553 binding constants that were measured, or follow from measured constants, ωB97M-V's values with 12 outer waters were 2.5 powers of ten off on average (50% of their mean size), with a mean error of +1.8. The other methods' average misses were: PBE0-D3(BJ) 3.3, r²SCAN-D4 2.9, CCSD(T) 2.5 (on 131). Between like-charged cases that differ only in the ion or the ligand, the 2741 changes were off by 67% of their measured mean size, and 92% of the 1754 of a power of ten or more had the right sign. Within one oxidation state, the 2708 changes were off by 67% of their measured mean size, and 92% of the 1736 of a power of ten or more had the right sign. The check of ωB97M-V, whose marks were 2 powers of ten, 50% and 85%, was missed. For the 270 with a ligand that we class, like this one, as binding by one donor, the mean error was +0.3, with a standard deviation of 1.9. For the 51 with this case's charges, the mean error was +0.3, with a standard deviation of 2.1. For the 19 with this ion, the mean error was +2.4, with a standard deviation of 4.2. For the 27 with this ligand, the mean error was +0.6, with a standard deviation of 1.5.", "scatter": "Independent searches of one solute's outer waters scatter by about 6 kJ/mol, which here is a standard deviation of about 1.3 in the value.", "log₁₀ K of binding": {"ωB97M-V": -0.3, "PBE0-D3(BJ)": -0.8, "r²SCAN-D4": 1.2}, "agreement": "The 3 methods differ in sign, and span 2.0. They share the structures and the model of the water, whose errors aren't in that spread."}, {"model": "with no outer waters", "equation": "[Fe(H₂O)₆]³⁺ + NO₃⁻ ⇌ [Fe(NO₃)(H₂O)₅]²⁺ + H₂O", "known_error": "Against 553 binding constants that were measured, or follow from measured constants, ωB97M-V's values with no outer waters were 9.3 powers of ten off on average (185% of their mean size), with a mean error of +9.3. The other methods' average misses were: PBE0-D3(BJ) 10.0, r²SCAN-D4 10.1, LC-ωPBE-D3(BJ) 10.4, CCSD(T) 9.1 (on 188). Between like-charged cases that differ only in the ion or the ligand, the 2741 changes were off by 121% of their measured mean size, and 93% of the 1754 of a power of ten or more had the right sign. Within one oxidation state, the 2708 changes were off by 120% of their measured mean size, and 93% of the 1736 of a power of ten or more had the right sign. The check of ωB97M-V, whose marks were 2 powers of ten, 50% and 85%, was missed. For the 270 with a ligand that we class, like this one, as binding by one donor, the mean error was +6.9, with a standard deviation of 5.1. For the 51 with this case's charges, the mean error was +10.5, with a standard deviation of 5.4. For the 19 with this ion, the mean error was +18.2, with a standard deviation of 9.7. For the 27 with this ligand, the mean error was +2.0, with a standard deviation of 1.7.", "log₁₀ K of binding": {"ωB97M-V": 4.6, "PBE0-D3(BJ)": 4.3, "r²SCAN-D4": 7.4, "LC-ωPBE-D3(BJ)": 3.7}, "agreement": "The 4 methods agree in sign, and span 3.7, or 80% of ωB97M-V's value. They share the structures and the model of the water, whose errors aren't in that spread.", "in_another_continuum": {"ωB97M-V in C-PCM": 10.9}}], "free_energy's_parts_kJ_per_mol": {"ωB97M-V energy in a vacuum": -1236.3, "ωB97M-V SMD solvation": 1196.8, "B3LYP-D4 nuclear motion, with spin and symmetry": 13.0, "total with no outer waters": -26.5, "ωB97M-V change to the model with outer waters": 28.5, "total with 12 outer waters": 2.0}, "species": [{"species": "[Fe(H₂O)₆]³⁺", "spin": "sextet", "spins_tried": ["sextet"], "ωB97M-V_⟨S²⟩": 8.754, "coordination_number": 6, "shape": "octahedral", "bonds_to_the_centre": [{"donor": "H₂O", "B3LYP-D4_lengths_Å": [2.031, 2.032, 2.033, 2.034, 2.035, 2.036], "ωB97M-V_bond_orders": [0.27, 0.26, 0.27, 0.27, 0.27, 0.27]}], "ωB97M-V_charges_e": {"Fe": 2.03, "H₂O, on average": 0.16}, "ωB97M-V_spin_on_the_centre": 4.42, "most_positive_proton": {"on": "O", "ωB97M-V_charge_e": 0.46, "B3LYP-D4_bond_length_Å": 0.974}, "ωB97M-V_levels_eV": {"highest filled": -12.939, "lowest empty": -2.692}, "ωB97M-V_dipole_D": 3.85, "ωB97M-V_SMD_solvation_energy_kJ_per_mol": -1959.8, "B3LYP-D4_zero_point_energy_kJ_per_mol": 389.2, "symmetry_number": 24, "searched": {"relaxations by the learned potential": 264, "constitutions ranked by DFT": 7, "forms that DFT began to relax": 4}, "its_clusters_with_outer_waters": [{"hydrogen_bonds_given_to_the_outer_waters": 12, "hydrogen_bonds_taken_from_them": 2, "ωB97M-V_charge_on_them_e": 1.03, "B3LYP-D4_bonds_to_the_centre_Å": {"H₂O": [2.023, 2.024, 2.038, 2.044, 2.055, 2.057]}, "ωB97M-V_chemical_potential_less_that_with_no_outer_waters_kJ_per_mol": -102.1}, {"hydrogen_bonds_given_to_the_outer_waters": 12, "hydrogen_bonds_taken_from_them": 1, "ωB97M-V_charge_on_them_e": 1.04, "B3LYP-D4_bonds_to_the_centre_Å": {"H₂O": [2.01, 2.022, 2.025, 2.03, 2.066, 2.083]}, "ωB97M-V_chemical_potential_less_that_with_no_outer_waters_kJ_per_mol": -101.3}, {"hydrogen_bonds_given_to_the_outer_waters": 12, "hydrogen_bonds_taken_from_them": 1, "ωB97M-V_charge_on_them_e": 1.06, "B3LYP-D4_bonds_to_the_centre_Å": {"H₂O": [2.021, 2.022, 2.025, 2.046, 2.066, 2.074]}, "ωB97M-V_chemical_potential_less_that_with_no_outer_waters_kJ_per_mol": -102.6}]}, {"species": "NO₃⁻", "spin": "singlet", "ωB97M-V_most_negative_donor's_charge_e": -0.6, "ωB97M-V_levels_eV": {"highest filled": -9.76, "lowest empty": 1.329}, "ωB97M-V_dipole_D": 0.0, "ωB97M-V_SMD_solvation_energy_kJ_per_mol": -255.6, "B3LYP-D4_zero_point_energy_kJ_per_mol": 36.6, "symmetry_number": 6, "searched": {"relaxations by the learned potential": 132, "constitutions ranked by DFT": 1, "forms that DFT began to relax": 1}, "its_clusters_with_outer_waters": [{"hydrogen_bonds_given_to_the_outer_waters": 0, "hydrogen_bonds_taken_from_them": 5, "ωB97M-V_charge_on_them_e": -0.22, "ωB97M-V_chemical_potential_less_that_with_no_outer_waters_kJ_per_mol": 8.0}, {"hydrogen_bonds_given_to_the_outer_waters": 0, "hydrogen_bonds_taken_from_them": 5, "ωB97M-V_charge_on_them_e": -0.22, "ωB97M-V_chemical_potential_less_that_with_no_outer_waters_kJ_per_mol": 6.3}, {"hydrogen_bonds_given_to_the_outer_waters": 0, "hydrogen_bonds_taken_from_them": 6, "ωB97M-V_charge_on_them_e": -0.24, "ωB97M-V_chemical_potential_less_that_with_no_outer_waters_kJ_per_mol": 8.5}]}, {"species": "[Fe(NO₃)(H₂O)₅]²⁺", "spin": "sextet", "spins_tried": ["sextet"], "ωB97M-V_⟨S²⟩": 8.755, "coordination_number": 7, "shape": "pentagonal bipyramidal", "opposite_each_other": ["H₂O and H₂O", "H₂O and H₂O", "H₂O and O of NO₃"], "bonds_to_the_centre": [{"donor": "O of NO₃", "B3LYP-D4_lengths_Å": [2.184, 2.199], "ωB97M-V_bond_orders": [0.25, 0.24]}, {"donor": "H₂O", "B3LYP-D4_lengths_Å": [2.036, 2.036, 2.092, 2.096, 2.145], "ωB97M-V_bond_orders": [0.26, 0.26, 0.24, 0.24, 0.21]}], "ωB97M-V_charges_e": {"Fe": 1.95, "NO₃": -0.68, "H₂O, on average": 0.15}, "ωB97M-V_spin_on_the_centre": 4.36, "most_positive_proton": {"on": "O", "ωB97M-V_charge_e": 0.457, "B3LYP-D4_bond_length_Å": 0.974}, "ωB97M-V_levels_eV": {"highest filled": -11.53, "lowest empty": -2.338}, "ωB97M-V_dipole_D": 19.76, "ωB97M-V_SMD_solvation_energy_kJ_per_mol": -987.9, "B3LYP-D4_zero_point_energy_kJ_per_mol": 369.7, "symmetry_number": 2, "searched": {"relaxations by the learned potential": 704, "constitutions ranked by DFT": 48, "forms that DFT began to relax": 20}, "other_forms": [{"form": "[Fe(NO₃)(H₂O)₅]²⁺", "spin": "sextet", "shape": "octahedral", "donors": {"O of NO₃": 1, "H₂O": 5}, "free_energy_above_it_with_no_outer_waters_kJ_per_mol": {"ωB97M-V": 3.8, "PBE0-D3(BJ)": 0.4, "r²SCAN-D4": 9.6, "LC-ωPBE-D3(BJ)": 0.8}}, {"form": "[Fe(NO₃)(H₂O)₅]²⁺", "spin": "sextet", "shape": "octahedral", "donors": {"O of NO₃": 1, "H₂O": 5}, "free_energy_above_it_with_no_outer_waters_kJ_per_mol": {"ωB97M-V": 4.4, "PBE0-D3(BJ)": 0.8, "r²SCAN-D4": 10.0, "LC-ωPBE-D3(BJ)": 1.5}}, {"form": "[Fe(NO₃)(H₂O)₄]²⁺", "spin": "sextet", "shape": "octahedral", "donors": {"O of NO₃": 2, "H₂O": 4}, "free_energy_above_it_with_no_outer_waters_kJ_per_mol": {"ωB97M-V": 17.9, "PBE0-D3(BJ)": 13.5, "r²SCAN-D4": 21.9, "LC-ωPBE-D3(BJ)": 11.3}}], "B3LYP-D4_harmonic_wavenumbers_cm⁻¹": "37 62 92 109 118 121 134 156 163 170 176 182 193 202 210 240 244 276 293 329 339 349 360 399 414 417 444 526 645 655 662 673 704 713 776 818 1098 1275 1559 1567 1568 1576 1592 1597 3711 3712 3718 3721 3724 3792 3793 3795 3800 3805", "B3LYP-D4_atoms_Å": "Fe 0.000 0.000 0.000; O 1.284 0.115 1.763; N 2.314 -0.345 1.173; O 2.107 -0.628 -0.048; O 3.377 -0.496 1.719; O 0.309 -0.843 -1.890; O 0.640 1.808 -0.683; O -1.883 0.229 -1.001; O -1.115 0.991 1.472; O -0.608 -1.819 0.684; H 0.125 2.605 -0.465; H 0.957 -1.561 -1.992; H -0.940 -2.469 0.040; H -0.627 1.447 2.180; H -2.060 1.129 -1.330; H -2.665 -0.024 -0.479; H -1.836 1.585 1.199; H -0.499 -1.110 -2.360; H -1.187 -1.858 1.466; H 0.921 1.885 -1.612", "forms_compared_with_outer_waters": {"about": "Each is from its own search, and as DFT left it. Their free energies are by ωB97M-V and the learned potential's vibrations, and are unsure by about 10 kJ/mol. ", "forms": [{"form": "[Fe(NO₃)(H₂O)₅]²⁺", "spin": "sextet", "shape": "pentagonal bipyramidal", "donors": {"O of NO₃": 2, "H₂O": 5}, "free_energy_kJ_per_mol": 0}, {"form": "[Fe(NO₃)(H₂O)₅]²⁺", "spin": "sextet", "shape": "octahedral", "donors": {"O of NO₃": 1, "H₂O": 5}, "free_energy_kJ_per_mol": 12}]}, "its_clusters_with_outer_waters": [{"hydrogen_bonds_given_to_the_outer_waters": 10, "hydrogen_bonds_taken_from_them": 1, "ωB97M-V_charge_on_them_e": 0.87, "B3LYP-D4_bonds_to_the_centre_Å": {"O of NO₃": [2.218, 2.379], "H₂O": [2.013, 2.015, 2.067, 2.089, 2.096]}, "ωB97M-V_chemical_potential_less_that_with_no_outer_waters_kJ_per_mol": -74.9}], "the_first_cluster's_B3LYP-D4_atoms_Å": "Fe 0.000 0.000 0.000; O 2.003 -0.383 0.872; N 2.555 -0.911 -0.145; O 1.815 -1.018 -1.154; O 3.716 -1.278 -0.128; O -0.748 -0.583 -1.868; O 0.786 1.665 -0.819; O -1.935 0.785 0.038; O -0.018 0.858 1.880; O -0.444 -1.835 0.698; H 0.818 2.496 -0.264; H -0.274 -1.313 -2.353; H -1.394 -2.139 0.644; H 0.581 0.599 2.624; H -1.939 1.788 0.075; H -2.483 0.474 0.802; H -0.734 1.443 2.232; H -1.718 -0.837 -1.879; H -0.097 -2.064 1.616; H 0.369 1.905 -1.703; O -3.031 -2.450 0.599; H -3.348 -1.752 1.221; H -3.366 -3.296 0.932; O 1.512 0.028 3.942; H 2.473 0.154 3.879; H 1.268 0.342 4.827; O -3.467 -0.205 2.072; H -3.041 -0.190 2.945; H -4.337 0.204 2.204; O -1.791 2.677 2.816; H -2.162 3.044 1.989; H -2.547 2.439 3.374; O 0.484 -2.544 -3.239; H 0.050 -3.403 -3.125; H 1.335 -2.633 -2.779; O 0.555 -2.437 3.055; H -0.092 -2.785 3.687; H 0.898 -1.609 3.460; O -3.255 -1.462 -1.950; H -3.314 -1.865 -1.051; H -3.930 -0.766 -1.961; O 0.722 3.934 0.543; H 1.249 4.675 0.206; H 0.817 3.941 1.532; O -0.462 1.977 -3.112; H -0.770 1.059 -2.970; H -1.252 2.545 -2.970; O -1.975 3.438 0.119; H -1.040 3.740 0.179; H -2.268 3.642 -0.798; O 0.694 3.858 3.255; H -0.208 3.469 3.276; H 1.272 3.157 3.595; O -2.635 3.676 -2.565; H -2.595 4.541 -3.004; H -3.508 3.320 -2.796"}], "run_times": ["a search by a learned potential (OrbMol-v2, with a cheap continuum), with single points by B3LYP-D4 in C-PCM water in PySCF, 4 runs (3 to 23 atoms): 18 to 424 s each on 8 vCPUs (AMD EPYC, Intel Xeon).", "relaxation of the likeliest forms by B3LYP-D4 in C-PCM water, in PySCF, 3 runs (20 to 22 atoms): 554 to 1,377 s each on 8 vCPUs (AMD EPYC, Intel Xeon).", "a search by a learned potential (OrbMol-v2, with a cheap continuum), with single points and forces by B3LYP-D4 in C-PCM water in PySCF, 3 runs (22 to 23 atoms): 166 to 1,120 s each on 8 vCPUs (AMD EPYC).", "relaxation of the likeliest forms by B3LYP-D4 in C-PCM water, in PySCF, 2 runs (3 to 4 atoms): 17 to 21 s each on 4 vCPUs (AMD EPYC).", "vibrations by B3LYP-D4 in C-PCM water, in PySCF, 2 runs (3 to 4 atoms): 5 to 14 s each on 4 vCPUs (AMD EPYC, Intel Xeon).", "def2-TZVPD single points in PySCF, in four functionals in SMD water, and in ωB97M-V also in C-PCM and a vacuum, 14 runs (3 to 23 atoms): 11 to 1,721 s each on 4 vCPUs (AMD EPYC, Intel Xeon).", "vibrations by B3LYP-D4 in C-PCM water, in PySCF, 5 runs (17 to 20 atoms): 302 to 729 s each on 16 vCPUs (AMD EPYC, Intel Xeon).", "a search of outer waters by a learned potential (OrbMol-v2, with a cheap continuum), 8 runs (40 to 56 atoms): 620 to 1,316 s each on 32 vCPUs (AMD EPYC).", "relaxation with outer waters by B3LYP-D4 in C-PCM water, in PySCF, 6 runs (40 to 55 atoms): 320 to 1,444 s each on 16 vCPUs (AMD EPYC, Intel Xeon).", "vibrations with outer waters by B3LYP-D4 in C-PCM water, in PySCF, 16 runs (40 to 56 atoms): 1,091 to 2,462 s each on 32 vCPUs (AMD EPYC, Intel Xeon).", "def2-TZVPD single points in PySCF, in three functionals in SMD water, 3 runs (55 atoms): 1,292 to 1,897 s each on 16 vCPUs (AMD EPYC).", "def2-TZVPD single points in PySCF, in three functionals in SMD water, 3 runs (40 atoms): 1,095 to 1,129 s each on 8 vCPUs (Intel Xeon).", "relaxation of the likeliest forms by B3LYP-D4 in C-PCM water, in PySCF (23 atoms): 977 s on 16 vCPUs (Intel Xeon).", "a search by a learned potential (OrbMol-v2, with a cheap continuum and a closed-shell stand-in for the centre), with single points and forces by B3LYP-D4 in C-PCM water in PySCF (23 atoms): 375 s on 8 vCPUs (Intel Xeon).", "relaxation with outer waters by B3LYP-D4 in C-PCM water, in PySCF, 2 runs (56 atoms): 895 to 1,217 s each on 32 vCPUs (AMD EPYC).", "def2-TZVPD single points in PySCF, in three functionals in SMD water, 2 runs (56 atoms): 1,099 to 1,308 s each on 32 vCPUs (AMD EPYC)."]}